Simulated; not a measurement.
{"formula": "RbSrCl3", "space_group": "Pnma", "property": "lattice thermal conductivity", "of": {"temperature_K": 300}, "method": {"name": "the phonons' Boltzmann equation with three-phonon, four-phonon and isotope scattering, and wave-like tunnelling between branches, on forces from r²SCAN+rVV10", "program": "The DFT code, phono3py 4.13 and FourPhonon 1.3, with our own scripts for the force constants", "known_error": "In our tests near 300 K, some in PBEsol, crystals that were too anharmonic for this method or had imaginary modes came out at 0.3 to 4 times the measured value."}, "notes": ["The crystal is taken as perfectly ordered, and any mixing of its elements on one kind of site, as in a solid solution, would usually lower the conductivity, and greatly if their masses differ widely.", "An element's sites are numbered in the order in which the structure lists them.", "Wavevectors q are in the reciprocal axes of the conventional cell.", "The remaining notes are on the crystal's structure and ground state.", "The gap of a halide in r²SCAN+rVV10 is typically 25 to 35% too narrow, by our tests."], "caution": "Some of these results are doubtful; see the notes after them.", "values": {"conductivity_W_per_m_K": null}, "structure": {"cell": {"a": 7.98, "b": 10.88, "c": 7.514}, "sites": [["Rb", "4c", 0.0733, 0.25, 0.4746], ["Sr", "4a", 0, 0, 0], ["Cl", "4c", 0.4646, 0.25, 0.6088], ["Cl", "8d", 0.1981, 0.5558, 0.6918]], "relaxed_in": "r²SCAN+rVV10", "starting_structure": "a calculated one from the Materials Cloud three-dimensional crystals database, as copied in the data set Massive Atomic Diversity"}, "ground_state": {"method": "r²SCAN+rVV10", "program": "dft", "energy_above_hull_meV_per_atom": 33, "magnetic_order": "none"}, "notes_on_the_results": {"notes": ["The conductivity isn't settled, since at 300 K the calculated widths of its phonons are on average 12.8% of their frequencies, and we trust this perturbation theory only up to 8%. Without four-phonon scattering, whose calculated rates are unsure once they are so high, the mean width would be 6.6%. The fitted force constants give no imaginary phonon.", "The solution itself came to 0.50 W/(m K), as a mean over directions. That and the figures below may be far off, and count as no values. In our tests, crystals that were too anharmonic mostly came out at 0.4 to 0.9 times their measured conductivities, but CuI at 4 times. The force constants were fitted to the forces in 70 randomly displaced supercells, with Born charges found by perturbation theory with r²SCAN.", "By direction, the solution came to 0.52 W/(m K) along a, 0.54 along b and 0.45 along c.", "The heat capacity is 1.23 MJ/(m³ K). In displacements as large as classical thermal motion's, the cubic forces are 29% of the harmonic ones. The strongest bonds set that figure, which says little of a loosely held atom. Over all the modes, most of which carry little heat, the phonons' widths are on average 12.8% of their frequencies, and would be 6.6% without four-phonon scattering. Four-phonon collisions make 32% of the scattering of those that carry the heat.", "Half of the heat is carried by phonons below 67 cm⁻¹, and nine tenths below 169, in a spectrum that reaches 261 and whose widest gap runs from 182 to 197. Half is carried by free paths of over 1.0 nm, in modes that hold 5.5% of the heat capacity. Half is carried by phonons that are faster than 1.4 km/s, and half by those that live longer than 0.70 ps. These medians follow whichever modes still carry the heat, so more scattering can raise them.", "By frequency, in steps of 25 cm⁻¹ from zero, the shares of the heat are 31, 15, 6, 10, 6, 9, 13, 0 and 5%, with 4% above 225. By branch, counted from the lowest at each wavevector, the first 6 carry 13, 11, 12, 3, 1 and 1%, and the other 54 together 58%.", "These are the 8 modes with the largest shares of the heat on this mesh of 315 wavevectors, each with its number of equivalent wavevectors, its frequency, speed and lifetime, and their joint share: branch 3 at q = (1/7, 0, 0), ×2, 23 cm⁻¹, 3.7 km/s, 8.4 ps, 3.9%; branch 3 at q = (0, 0, 1/9), ×2, 14 cm⁻¹, 2.8 km/s, 11 ps, 2.3%; branch 1 at q = (1/7, 0, 1/9), ×4, 11 cm⁻¹, 1.6 km/s, 16 ps, 2.2%; branch 3 at q = (0, 1/5, 0), ×2, 22 cm⁻¹, 3.3 km/s, 5.0 ps, 1.9%; branch 2 at q = (0, 1/5, 0), ×2, 11 cm⁻¹, 1.8 km/s, 15 ps, 1.6%; branch 4 at q = (1/7, 1/5, 0), ×4, 30 cm⁻¹, 3.2 km/s, 2.8 ps, 1.6%; branch 3 at q = (1/7, 0, 1/9), ×4, 28 cm⁻¹, 3.2 km/s, 2.4 ps, 1.3%; branch 1 at q = (1/7, 0, 0), ×2, 11 cm⁻¹, 1.8 km/s, 12 ps, 1.3%. The modes nearest Γ also stand for the longer waves that the mesh misses, so their shares, and those of the lowest frequencies, depend on the mesh. The four-phonon rates are sampled at random, so the lifetime and share of a mode that is scattered mostly that way can be far off.", "It would be 28% higher without four-phonon scattering, 1% higher with one isotope of each element, and the same by relaxation times, which treat every collision as resisting the flow. Tunnelling between modes gives 53% of it, or 0.27 W/(m K), which is left out of the shares of the heat above. Our own correction for the longest sound waves, which phono3py's mesh samples poorly, gives 5% of the conductivity. In grains of 100 nm, whose walls scatter every phonon, it is 0.49 W/(m K), or 98% as much. That includes 0.27 W/(m K) of tunnelling, which was calculated again with the walls' scattering added to the modes' widths. Of the heat in those grains, tunnelling aside, half is carried below 76 cm⁻¹ and nine tenths below 172, and the lowest three branches carry 33%. With tunnelling, the conductivity within such a grain is 0.50 W/(m K) along a, 0.53 along b and 0.44 along c. Tunnelling isn't calculated again for the mean values without four-phonon scattering and with one isotope of each element, but is held at 0.27 W/(m K).", "By the fitted force constants, the lowest optical mode at Γ is 26 cm⁻¹, with 44% of its kinetic energy on Cl (42% on Cl2), 36% on Rb and 20% on Sr; and the lowest mode of the waves that double the cell, at q = (0, 1/2, 1/2), is 17 cm⁻¹, with 49% of its kinetic energy on Cl (27% on Cl1 and 22% on Cl2), 38% on Rb and 13% on Sr. Under 40 cm⁻¹ the fit can be off by tens of cm⁻¹, and can hide a weak instability. A mode can be low because its atoms are heavy, so these shares needn't show which atom is held most loosely.", "At 300 K its phonons are strongly damped. Heat then also shifts their frequencies, which is left out, and can change the value by a third or more.", "A separate calculation of its harmonic spectrum, by frozen waves, found no imaginary mode at its own wavevectors."]}, "run_times": {"this_property": ["Drawing of randomly displaced supercells: 1 s on 4 vCPUs (AMD EPYC).", "r²SCAN+rVV10 single point, 74 runs: from 7 s (80 atoms, 1 k-point) to 33 s (100 atoms, 4 k-points) on 16 vCPUs (AMD EPYC), summing to 19 min.", "r²SCAN DFPT permittivity and Born charges with their ground state (20 atoms, 3×3×3 k-mesh, further k-points of its own for the field's response): 17 s on 16 vCPUs (AMD EPYC).", "phono3py and FourPhonon, phonon Boltzmann transport with three-phonon scattering and randomly sampled four-phonon processes, after a fit of force constants to given forces (20 atoms, 315 three-phonon q-points): 7.8 min on 16 vCPUs (AMD EPYC).", "Together these used 7.2 vCPU-hours."]}}